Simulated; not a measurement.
{"formula": "AgMnO4", "space_group": "P2_1/c", "property": "point defect", "of": {"defect": "Ag vacancy"}, "method": {"name": "HSE06 supercell at one k-point, with the atoms held where r²SCAN left them after a search in PBEsol, and corrected for its size", "program": "VASP 6.6.1, with our DFT code for the band gap and the permittivities, and pydefect 0.10.1 for the correction", "known_error": "This sort of defect wasn't checked systematically, but donors' levels deeper than 0.1 eV were 0.3 eV from measured ones on average, and anion vacancies' 0.5 eV."}, "notes": ["Charges from +1 to −1 were calculated, in a supercell of 96 atoms whose images lie 11.1 Å apart. There, at one mean-value k-point, away from Γ, VASP relaxed six defect structures with PBEsol, and then, with r²SCAN, the best at each charge that the defect held. A relaxation stops, often at its first step in the second functional, once it is predicted to gain under 4 meV more in the first or 8 meV in the second, and that gain is counted. One that runs out of steps may have up to 50 meV left. The size correction (after Kumagai and Oba) uses a static permittivity of 9.5 to 12.7 by axis.", "A shallow level's depth isn't the hybrid's own, since the model takes its mass and permittivity from the study in r²SCAN.", "The remaining notes are on the crystal's structure and ground state.", "r²SCAN puts Cu's and Ag's filled d levels too high, so such a compound's gap is typically 0.8 to 1.5 eV too narrow, and can close."], "caution": "Some of these results are doubtful; see the notes after them.", "values": {"host_band_gap_eV": 1.44, "stable_charges": [0, -1], "transition_levels": [{"charges": "0/-1", "above_valence_band_eV": 0.18, "below_conduction_band_eV": 1.26, "kind": "shallow acceptor"}]}, "structure": {"cell": {"a": 5.568, "b": 8.269, "c": 8.687, "beta": 126.11}, "sites": [["Ag", "4e", 0.0986, 0.0395, 0.343], ["Mn", "4e", 0.3915, 0.6884, 0.6532], ["O", "4e", 0.1973, 0.646, 0.0892], ["O", "4e", 0.23, 0.5612, 0.4826], ["O", "4e", 0.2818, 0.2264, 0.788], ["O", "4e", 0.4212, 0.6152, 0.8369]], "relaxed_in": "r²SCAN", "starting_structure": "a measured one from the Crystallography Open Database"}, "ground_state": {"method": "r²SCAN", "program": "our DFT code", "energy_above_hull_meV_per_atom": 75, "magnetic_order": "none"}, "notes_on_the_results": {"notes": ["VASP then ran HSE06 on two of the defect's structures and on the perfect cell, with the atoms held. Those are the states that were stable in r²SCAN or might become so, and the hybrid hasn't tested any other charge. The valence-band top is the perfect cell's highest level, moved by r²SCAN's step from its k-point to the true top, and the gap of 1.4 eV is HSE06's by our DFT code.", "As the Fermi level rises through the gap, the defect's charge goes from 0 to −1. (0/−1) is shallow: no deeper state of its hole was found, and a hydrogen-like model with a calculated band mass of 1.5 free-electron masses binds it by roughly 0.18 eV. No positive state was found to be stable in the gap.", "Counting from the valence-band top, the study from r²SCAN's energies, in the same gap, has (0/−1) shallow, about 0.18 eV from the valence-band top by a hydrogen-like model.", "At a charge of −1, its 6 nearest O (at first 2.23 to 2.55 Å away) move about 0.1 Å outwards.", "In HSE06 some of the charge is in a band at a charge of 0, so that state is left out.", "These further numbers aren't settled. A state at a charge of 0 isn't counted, since some of the charge is in a band. If it is counted, then by HSE06's own states, at 0 and −1, (0/−1) lies 0.19 eV above the valence-band top. The energy of so spread a hole depends on the cell. At its one k-point, the perfect crystal's highest filled level lies 0.09 eV below the valence-band top, and the hole gains up to 0.10 eV by exchange with itself.", "Another form of this crystal is 5 meV per atom lower, so this one may be unstable to a distortion that this supercell can't hold."]}, "run_times": {"this_property": ["Our DFT code, r²SCAN single point (24 atoms, 36 k-points): 14 s on 4 vCPUs (Intel Xeon 6975P-C).", "Our DFT code, HSE06 single point with band energies (24 atoms, 54 k-points, bands at 2 k-points): 3.3 min on 16 vCPUs (AMD EPYC).", "Our DFT code, r²SCAN single point with band energies (24 atoms, 60 k-points, bands at 4 k-points): 20 s on 16 vCPUs (Intel Xeon).", "Our DFT code, r²SCAN DFPT Γ-point phonons, permittivity and Born charges with their ground state (24 atoms, 120 k-points, further k-points of its own for the field's response): 10 min on 16 vCPUs (Intel Xeon).", "pydefect, finite-size charge corrections, 6 runs: 2 to 4 s each on 4 vCPUs, summing to 16 s.", "Its runs, timed or not, include those on the perfect crystal, and the semilocal search for the defect's structures."]}}